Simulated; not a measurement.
{"formula": "Tb2Ti2O5S2", "space_group": "I4/mmm", "property": "point defect", "of": {"defect": "O on S's site"}, "method": {"name": "HSE06 supercell at one k-point, with the atoms held where r²SCAN left them after a search in PBEsol, and corrected for its size", "program": "VASP 6.6.1, with our DFT code for the band gap and the permittivities, and pydefect 0.10.1 for the correction", "known_error": "This sort of defect wasn't checked systematically, but donors' levels deeper than 0.1 eV were 0.3 eV from measured ones on average, and anion vacancies' 0.5 eV; it binds localised holes less deeply than our study in r²SCAN, by up to 2 eV in the widest gaps."}, "notes": ["Charges from +2 to −2 were calculated, in a supercell of 99 atoms whose images lie 11.3 Å apart. There, at one mean-value k-point, away from Γ, VASP relaxed 16 defect structures with PBEsol, and then, with r²SCAN, the best at each charge that the defect held. A relaxation stops, often at its first step in the second functional, once it is predicted to gain under 4 meV more in the first or 8 meV in the second, and that gain is counted. One that runs out of steps may have up to 50 meV left. The size correction (after Kumagai and Oba) uses a static permittivity of 24 to 42 by axis.", "An electron that might trap itself beside it wasn't sought. Only the nearest neighbours are listed, so longer bonds may be left out.", "The remaining notes are on the crystal's structure and ground state.", "Tb is calculated as trivalent, with its 4f electrons held in the core, so their moment and levels are left out. Its PAW file is pslibrary's, regenerated with an added f projector that was set by agreement with VASP.", "Tb's filled 4f level can really lie above the anions' bands, and narrow the gap greatly."], "values": {"host_band_gap_eV": 1.89, "stable_charges": [0], "transition_levels": []}, "structure": {"cell": {"a": 3.778, "c": 22.951}, "sites": [["Tb", "4e", 0, 0, 0.3339], ["Ti", "4e", 0, 0, 0.0783], ["O", "2a", 0, 0, 0], ["O", "8g", 0, 0.5, 0.099], ["S", "4e", 0, 0, 0.2046]], "relaxed_in": "r²SCAN", "starting_structure": "a measured one from the Crystallography Open Database"}, "ground_state": {"method": "r²SCAN", "program": "our DFT code", "energy_above_hull_meV_per_atom": 0, "magnetic_order_without_4f_moments": "none"}, "notes_on_the_results": {"notes": ["VASP then ran HSE06 on two of the defect's structures and on the perfect cell, with the atoms held. Those are the states that were stable in r²SCAN or might become so, and the hybrid hasn't tested any other charge. The valence-band top is the perfect cell's highest level, moved by r²SCAN's step from its k-point to the true top, and the gap of 1.9 eV is HSE06's by our DFT code. The 4f electrons of Tb are held in the core, so any band edge, level or trapping that they would bring is left out.", "The defect is neutral at every Fermi level, with no level found in the gap. No positive state was found to be stable in the gap (though the crossing (+1/0) lies only 0.07 eV inside the valence band). No negative state was found to be stable in the gap.", "Counting from the valence-band top, the study from r²SCAN's energies, in the same gap, has (+1/0) at 0.04 eV. That study's energy at a charge of +1 isn't plain r²SCAN's, whose self-interaction tends to spread a carrier. The trapped hole's energy is taken from its orbital, as calculated in the same structure without that carrier.", "At a charge of 0, it has 1 Ti at 2.09 Å, 4 Tb at 2.59 Å and 4 O at 2.62 Å, where S had 5 Tb at 2.81 to 2.97 Å, 1 Ti at 2.90 Å, 4 O at 3.07 Å and 4 S at 3.39 Å (of which 1 Tb is now 3.77 Å away and 4 S are now 3.75 Å away), and lies 0.7 Å off the site.", "The remaining notes are on the crystal's structure and ground state.", "At its size, the gap in r²SCAN is typically 20 to 40% too narrow, by our tests, and can be under half the real one."]}, "run_times": {"this_property": ["Our DFT code, r²SCAN single point (11 atoms, 72 k-points): 11 s on 4 vCPUs (AMD EPYC).", "Our DFT code, HSE06 single point with band energies (11 atoms, 147 k-points, bands at 1 k-point): 84 s on 16 vCPUs (AMD EPYC).", "Our DFT code, r²SCAN single point with band energies (11 atoms, 144 k-points, bands at 4 k-points): 11 s on 4 vCPUs (AMD EPYC).", "Our DFT code, r²SCAN DFPT Γ-point phonons, permittivity and Born charges with their ground state (11 atoms, 128 k-points, 512-point k-mesh for the field's response in a reduced basis, 1,536-point k-mesh for the sum of the electric susceptibility): 8.1 min on 16 vCPUs (AMD EPYC).", "pydefect, finite-size charge corrections, 21 runs: 2 to 6 s each on 4 vCPUs (AMD EPYC), summing to 65 s.", "Its runs, timed or not, include those on the perfect crystal, and the semilocal search for the defect's structures."]}}